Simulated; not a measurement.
{"formula": "PbPu2Cl8", "space_group": "C2/m", "property": "effective masses", "method": {"name": "r²SCAN+rVV10 without spin–orbit coupling or phonons, as the bare bands' conductivity masses, averaged over each edge's carriers at 300 K", "program": "The DFT code and BoltzTraP2 26.3.1"}, "notes": ["A carrier's mass is the harmonic mean over directions.", "The distance to the next band is the least at one k-point, among the states within 0.1 eV of the edge.", "The moments are held in their order, which a real crystal may have lost at 300 K. Another order, even of nearly the same energy, can halve or double a heavy mass.", "Values are capped at 50 mₑ. A heavier mass is only rough, and the interpolation's noise can make it far too light.", "In reality an actinide's 5f bands are much changed by spin–orbit coupling and by correlation, which are left out, so the figures for any edge that is made of them are only a rough guide.", "The remaining notes are on the crystal's structure and ground state.", "A partly filled 5f shell has several states in r²SCAN, and a calculation can end in one that is up to 0.1 eV per atom above the lowest, with another gap and another ranking of the magnetic orders.", "r²SCAN puts the filled 5f levels of plutonium too high and the empty ones too low, so the real gap may be much wider than r²SCAN's, as it was by 1.5 to 2 eV in our tests of three dioxides.", "With spin–orbit coupling a gap in r²SCAN+rVV10 is usually too narrow, so it needn't be nearer the real one than the gap without.", "r²SCAN+rVV10 can choose the wrong magnetic order, or give one to a crystal that really has none."], "caution": "Some of these results are doubtful; see the notes after them.", "values": {"electron_mass_mₑ": "over 50", "electron_masses_by_direction_mₑ": {"at 26° from [101]": "over 50", "along b": "over 50", "at 3° from [10−1]": "over 50"}, "electron_density_of_states_mass_mₑ": 21, "effective_density_of_conduction_states_at_300_K_per_cm3": 2.4e+21, "distance_to_the_next_conduction_band_of_its_spin_eV": 0.03, "hole_mass_mₑ": "over 50", "hole_masses_by_direction_mₑ": {"along b": "over 50", "at 16° from [10−1]": "over 50", "at 12° from [101]": "over 50"}, "hole_density_of_states_mass_mₑ": 23, "effective_density_of_valence_states_at_300_K_per_cm3": 2.7e+21, "distance_to_the_next_valence_band_of_its_spin_eV": 0.04}, "structure": {"cell": {"a": 11.414, "b": 8.68, "c": 6.938, "beta": 103.06}, "sites": [["Pb", "2a", 0, 0, 0], ["Pu", "4i", 0.3219, 0, 0.5515], ["Cl", "4i", 0.2009, 0, 0.8372], ["Cl", "4i", 0.4382, 0, 0.2487], ["Cl", "8j", 0.1362, 0.1899, 0.3261]], "relaxed_in": "r²SCAN+rVV10", "starting_structure": "a calculated one from the Alexandria database"}, "ground_state": {"method": "r²SCAN+rVV10", "program": "dft", "energy_above_hull_meV_per_atom": 86, "magnetic_order": "antiferromagnetic"}, "notes_on_the_results": {"notes": ["Electrons: 100 mₑ at 26° from [101], 150 along b and 900 at 3° from [10−1], with a harmonic mean of 170. Their density-of-states mass, with all bands and valleys, is 20.9 mₑ. At the edge's own wavevector, the next band of its spin lies 0.04 eV higher. Among the states within 0.1 eV of the edge, that vertical distance falls to about 0.03 eV.", "Holes: 95 mₑ along b, 1300 at 16° from [10−1] and 5000 at 12° from [101], with a harmonic mean of 260. Their density-of-states mass, with all bands and valleys, is 22.6 mₑ. At the edge's own wavevector, the next band of its spin lies 0.05 eV lower. Among the states within 0.1 eV of the edge, that vertical distance falls to about 0.04 eV.", "The gap of these bands, 0.99 eV, is well under HSE06's, 3.48, so their edges may be other states than the real ones, or have other shapes.", "The magnetic cell is twice as large as the crystal's primitive cell. That folds the bands, so the next band can be the same one, brought from another wavevector.", "The remaining notes are on the crystal's structure and ground state.", "The ground state's moments on plutonium are the spins alone, without the orbital moments that spin–orbit coupling brings. The real moments on plutonium, and their order, may be quite different, or they may vanish."], "on_the_method": {"known_error": "We have no test on magnets or on bands as narrow as its electrons' and holes', whose masses depend strongly on the functional, and whose real carriers often hop as small polarons."}}, "run_times": {"this_property": ["r²SCAN+rVV10 single point with band energies, 5 runs (22 atoms, 72 k-points, spin-polarised): from 68 s (bands at 40 k-points) to 5.7 min (bands at 320 k-points) on 16 vCPUs, summing to 16 min.", "BoltzTraP2, band interpolation and Boltzmann transport (22 atoms, 22 bands, 32 irreducible k-points): 4 s on 4 vCPUs (AMD EPYC).", "Together these used 4.3 vCPU-hours."]}}